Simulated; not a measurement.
{"formula": "LuBiO4", "space_group": "C2/c", "property": "electronic permittivity and Born charges", "method": {"name": "HSE06 perturbation theory, with the ions held, on the structure from r²SCAN", "program": "dft", "known_error": "In our tests of HSE06 on 19 crystals without moments, the electronic permittivity was typically 2% from the measured one, and at worst 35% too low."}, "notes": ["Those differ slightly, which adds to the error of any difference between the runs, and can by itself fail a check.", "The indices and the reflectance, at normal incidence, hold well below the gap and above the vibrations, and the polarisability is by Clausius and Mossotti's relation. A single permittivity is a mean over directions, and the single index and the reflectance follow from the mean electronic permittivity. The principal indices are listed lowest first, and the birefringence is their spread.", "Tensors have x along a and y in the plane of a and b, and a Born tensor is that of the atom at its site's listed position, with a row for each direction of the field. An element's sites are numbered in the structure's order.", "The structure's stability wasn't tested in HSE06.", "The values leave out spin–orbit coupling."], "caution": "Some of these results are doubtful; see the notes after them.", "structure": {"cell": {"a": 7.169, "b": 10.979, "c": 5.201, "beta": 131.8}, "sites": [["Lu", "4e", 0, 0.134, 0.25], ["Bi", "4e", 0, 0.6065, 0.25], ["O", "8f", 0.1824, 0.2807, 0.672], ["O", "8f", 0.248, 0.0279, 0.761]], "relaxed_in": "r²SCAN", "starting_structure": "a calculated one from the Open Quantum Materials Database"}, "values": {"electronic_permittivity": 5.1, "refractive_index": 2.26, "principal_refractive_indices": [2.199, 2.214, 2.36], "birefringence": 0.161, "reflectance_below_the_gap": 0.149, "electronic_polarisability_Å3_per_formula_unit": 10.5, "electronic_permittivity_tensor": [[5.36, 0, -0.33], [0, 4.9, 0], [-0.33, 0, 5.05]], "born_charges_e": [{"site": "Lu", "mean": 4.07, "tensor": [[4.31, 0, -0.03], [0, 3.69, 0], [0.5, 0, 4.21]]}, {"site": "Bi", "mean": 4.85, "tensor": [[4.85, 0, -0.24], [0, 5.19, 0], [-0.93, 0, 4.52]]}, {"site": "O1", "mean": -2.18, "tensor": [[-2.54, 0.12, 0.11], [0.3, -2.22, -0.42], [0.04, -0.21, -1.77]]}, {"site": "O2", "mean": -2.28, "tensor": [[-2.05, 0.18, 0.02], [0.18, -2.21, -0.06], [0.17, -0.13, -2.6]]}]}, "ground_state": {"method": "r²SCAN", "program": "dft", "energy_above_hull_meV_per_atom": 0, "magnetic_order": "none"}, "notes_on_the_results": {"notes": ["The field's k-mesh was a little too coarse. So HSE06's response is corrected by two thirds of the change that r²SCAN shows from that mesh to a converged one, since HSE06's electronic permittivity changed by about that share in our tests. Uncorrected, the mean electronic permittivity is 5.00.", "Where the gap without exact exchange is narrow or closed, as it is here, HSE06's electronic permittivity can be far off. In our test on PbS, as HSE06 relaxed it, it was 24% too low.", "The remaining notes are on the crystal's structure and ground state.", "At its size, the gap in r²SCAN is typically 20 to 40% too narrow, by our tests, and can be under half the real one."]}, "run_times": {"this_property": ["HSE06 single point (12 atoms, 48 k-points): 18 s on 16 vCPUs (AMD EPYC).", "HSE06 DFPT permittivity and Born charges with their ground state (12 atoms, 48 k-points): 14 min on 16 vCPUs (AMD EPYC).", "r²SCAN DFPT permittivity and Born charges with their ground state (12 atoms, 48 k-points): 65 s on 16 vCPUs (AMD EPYC).", "r²SCAN DFPT permittivity and Born charges with their ground state (12 atoms, 144 k-points, further k-points of its own for the field's response): 2.5 min on 16 vCPUs (Intel Xeon).", "Together these used 4.7 vCPU-hours."]}}